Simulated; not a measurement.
{"formula": "Ti2AlN", "space_group": "P6_3/mmc", "property": "formation and cohesive energy", "units": {"formation energy": "eV per atom", "cohesive energy": "eV per atom"}, "notes": ["These energies are for 0 K, without zero-point motion, and without spin–orbit coupling unless their method names it.", "The starting structure is a calculated one from the Materials Project, with 8 atoms in the primitive cell.", "A method without structure_from relaxed the crystal itself. Its time sums all of its runs on this crystal, with any search of magnetic orders. A method with structure_from starts from that ground state, whose runs its time leaves out, and so does one with relaxed_again_from, which then relaxes the crystal by its own method. Runs on elements and free atoms, which many crystals share, are mostly left out too. Machines differ, so like runs' times can differ severalfold. K-points are counted before symmetry."], "calculated": {"the local density approximation": [{"method": "LDA", "program": "our DFT code", "notes": ["Its PAW files were made for PBE, and in tests two programs' LDA formation energies typically differed by 0.01 eV per atom, and by 0.02 in oxides."], "values": {"formation energy": -1.399}, "vCPU_hours": 0.099, "longest_run": "Our DFT code, LDA single point with band energies (8 atoms, 507 k-points, bands at 174 k-points): 20 s on 4 vCPUs (Intel Xeon)"}], "GGAs": [{"method": "AM05", "program": "VASP 6.6.1", "notes": ["H₂ and N₂ may have been run in smaller boxes in this functional, which moves their energies by about 4 and 3 meV per atom."], "values": {"formation energy": -1.236}}, {"method": "BLYP", "program": "our DFT code", "values": {"formation energy": -1.123}, "vCPU_hours": 0.11, "longest_run": "Our DFT code, BLYP relaxation (8 atoms, 1,024 k-points, 4 steps): 22 s on 4 vCPUs (Intel Xeon)"}, {"method": "PBE", "program": "our DFT code", "values": {"formation energy": -1.172}, "vCPU_hours": 0.097, "longest_run": "Our DFT code, PBE single point with band energies (8 atoms, 507 k-points, bands at 174 k-points): 18 s on 4 vCPUs (Intel Xeon)"}, {"method": "PBEsol", "program": "our DFT code", "values": {"formation energy": -1.283}, "vCPU_hours": 0.094, "longest_run": "Our DFT code, PBEsol relaxation (8 atoms, 441 k-points, 6 steps): 18 s on 4 vCPUs (Intel Xeon)"}, {"method": "revPBE", "program": "our DFT code", "values": {"formation energy": -1.087}, "vCPU_hours": 0.094, "longest_run": "Our DFT code, revPBE relaxation (8 atoms, 441 k-points, 6 steps): 18 s on 4 vCPUs (Intel Xeon)"}, {"method": "RPBE", "program": "our DFT code", "values": {"formation energy": -1.07}, "vCPU_hours": 0.094, "longest_run": "Our DFT code, RPBE relaxation (8 atoms, 441 k-points, 6 steps): 19 s on 4 vCPUs (Intel Xeon)"}], "GGAs with dispersion forces": [{"method": "BEEF-vdW", "program": "VASP 6.6.1", "values": {"formation energy": -1.122}}, {"method": "optB86b-vdW", "program": "VASP 6.6.1", "values": {"formation energy": -1.285}}, {"method": "optB88-vdW", "program": "VASP 6.6.1", "values": {"formation energy": -1.282}}, {"method": "PBE+D3", "program": "our DFT code", "values": {"formation energy": -1.232}, "vCPU_hours": 0.093, "longest_run": "Our DFT code, PBE+D3 single point with band energies (8 atoms, 507 k-points, bands at 174 k-points): 21 s on 4 vCPUs (Intel Xeon)"}, {"method": "rev-vdW-DF2", "program": "VASP 6.6.1", "values": {"formation energy": -1.273}}, {"method": "revPBE+D3", "program": "our DFT code", "values": {"formation energy": -1.217}, "vCPU_hours": 0.12, "longest_run": "Our DFT code, revPBE+D3 relaxation (8 atoms, 1,156 k-points, 4 steps): 20 s on 4 vCPUs (Intel Xeon)"}, {"method": "rVV10", "program": "VASP 6.6.1", "values": {"formation energy": -1.178}}, {"method": "vdW-DF-cx", "program": "VASP 6.6.1", "values": {"formation energy": -1.296}}, {"method": "vdW-DF2", "program": "VASP 6.6.1", "values": {"formation energy": -1.117}}, {"method": "vdW-DF3-opt2", "program": "VASP 6.6.1", "values": {"formation energy": -1.292}}], "meta-GGAs": [{"method": "LAK", "program": "VASP 6.6.1", "values": {"formation energy": -1.208}, "notes_on_the_results": {"notes": ["Its formation energy is from ω-Ti (space group P6/mmm, ferrimagnetic in LAK, unlike the real metal; LAK puts this form 16 meV per atom lower than hcp Ti), fcc Al (space group Fm-3m) and N₂ molecules."]}}, {"method": "MS2", "program": "VASP 6.6.1", "values": {"formation energy": -1.252}}, {"method": "OFR2", "program": "VASP 6.6.1", "notes": ["In our tests this functional took one or more elements, which it isn't run on, to energies that seem too low by over 0.1 eV per atom. A compound could do the same."], "values": {"formation energy": -1.289}}, {"method": "revTPSS", "program": "VASP 6.6.1", "notes": ["In our tests this functional took one or more elements, which it isn't run on, to energies that seem too low by over 0.1 eV per atom. A compound could do the same."], "values": {"formation energy": -1.234}}, {"method": "r²SCAN", "program": "our DFT code", "values": {"formation energy": -1.288, "cohesive energy": 5.73}, "vCPU_hours": 0.14, "longest_run": "Our DFT code, r²SCAN relaxation (8 atoms, 441 k-points, 6 steps): 20 s on 4 vCPUs (Intel Xeon)", "notes_on_the_results": {"notes": ["Its formation energy is from ω-Ti (space group P6/mmm, lower in r²SCAN than its usual form), fcc Al (space group Fm-3m) and N₂ molecules."]}}, {"method": "r²SCAN", "program": "VASP 6.6.1", "values": {"formation energy": -1.293, "cohesive energy": 5.72}, "notes_on_the_results": {"notes": ["Its formation energy is from ω-Ti (space group P6/mmm, lower in r²SCAN than its usual form), fcc Al (space group Fm-3m) and N₂ molecules."]}}, {"method": "r²SCAN+D3", "program": "our DFT code", "values": {"formation energy": -1.319}, "vCPU_hours": 0.14, "longest_run": "Our DFT code, r²SCAN+D3 relaxation (8 atoms, 441 k-points, 6 steps): 17 s on 4 vCPUs (Intel Xeon)"}, {"method": "r²SCAN+D4", "program": "our DFT code", "values": {"formation energy": -1.327}, "vCPU_hours": 0.15, "longest_run": "Our DFT code, r²SCAN+D4 relaxation (8 atoms, 441 k-points, 6 steps): 20 s on 4 vCPUs (Intel Xeon)"}, {"method": "r²SCAN+rVV10", "program": "our DFT code", "values": {"formation energy": -1.326, "cohesive energy": 5.92}, "vCPU_hours": 0.16, "longest_run": "Our DFT code, r²SCAN+rVV10 single point (8 atoms, 1,156 k-points): 19 s on 4 vCPUs (Intel Xeon)", "notes_on_the_results": {"notes": ["Its formation energy is from ω-Ti (space group P6/mmm, lower in r²SCAN+rVV10 than its usual form), fcc Al (space group Fm-3m) and N₂ molecules."]}}, {"method": "SCAN", "program": "VASP 6.6.1", "values": {"formation energy": -1.309}, "notes_on_the_results": {"notes": ["Its formation energy is from ω-Ti (space group P6/mmm, ferrimagnetic in SCAN, unlike the real metal; SCAN puts this form 27 meV per atom lower than hcp Ti), fcc Al (space group Fm-3m) and N₂ molecules."]}}], "hybrid functionals": [{"method": "HSE06", "program": "our DFT code", "values": {"formation energy": -1.255}, "vCPU_hours": 1.2, "longest_run": "Our DFT code, HSE06 single point (8 atoms, 162 k-points): 63 s on 16 vCPUs (AMD EPYC)", "notes_on_the_results": {"notes": ["Its formation energy is from ω-Ti (space group P6/mmm, ferrimagnetic in the lowest state that our search found in HSE06, unlike the real metal; HSE06 puts this form 38 meV per atom lower than hcp Ti), fcc Al (space group Fm-3m) and N₂ molecules."]}}, {"method": "HSE06+D3", "program": "our DFT code", "values": {"formation energy": -1.327}, "vCPU_hours": 1.3, "longest_run": "Our DFT code, HSE06+D3 relaxation (8 atoms, 162 k-points, 6 steps): 1.8 min on 16 vCPUs (AMD EPYC)", "notes_on_the_results": {"notes": ["Its formation energy is from ω-Ti (space group P6/mmm, ferrimagnetic in the lowest state that our search found in HSE06+D3, unlike the real metal; HSE06+D3 puts this form 37 meV per atom lower than hcp Ti), fcc Al (space group Fm-3m) and N₂ molecules."]}}, {"method": "HSEsol", "program": "our DFT code", "values": {"formation energy": -1.349}, "vCPU_hours": 1.3, "longest_run": "Our DFT code, HSEsol relaxation (8 atoms, 162 k-points, 5 steps): 59 s on 16 vCPUs (AMD EPYC)", "notes_on_the_results": {"notes": ["Its formation energy is from ω-Ti (space group P6/mmm, ferrimagnetic in the lowest state that our search found in HSEsol, unlike the real metal; HSEsol puts this form 27 meV per atom lower than hcp Ti), fcc Al (space group Fm-3m) and N₂ molecules."]}}, {"method": "r²SCAN0", "program": "our DFT code", "values": {"formation energy": -1.294}, "vCPU_hours": 2.5, "longest_run": "Our DFT code, r²SCAN0 relaxation (8 atoms, 162 k-points, 5 steps): 3.0 min on 16 vCPUs (AMD EPYC)", "notes_on_the_results": {"notes": ["Its formation energy is from ω-Ti (space group P6/mmm, ferrimagnetic in the lowest state that our search found in r²SCAN0, unlike the real metal; r²SCAN0 puts this form 99 meV per atom lower than hcp Ti), fcc Al (space group Fm-3m) and N₂ molecules."]}}, {"method": "r²SCANh", "program": "our DFT code", "values": {"formation energy": -1.297}, "vCPU_hours": 1.4, "longest_run": "Our DFT code, r²SCANh single point, with its SCF unconverged (8 atoms, 162 k-points, spin-polarised): 80 s on 16 vCPUs (AMD EPYC)", "notes_on_the_results": {"notes": ["Its formation energy is from ω-Ti (space group P6/mmm, ferrimagnetic in the lowest state that our search found in r²SCANh, unlike the real metal; r²SCANh puts this form 41 meV per atom lower than hcp Ti), fcc Al (space group Fm-3m) and N₂ molecules."]}}]}}